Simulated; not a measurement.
{"property": "binding of a point defect to a dislocation", "host": "ZnO", "host_structure": "wurtzite", "dislocation": "perfect basal screw dislocation", "burgers_vector": "1/3⟨11-20⟩, 3.24 Å long", "line": "⟨11-20⟩", "form": "shuffle set, in the middle of a six-membered ring (rings as seen along the line)", "defect": "Zn vacancy", "series": ["Substitutes for Zn, and its vacancy, at the perfect basal screw dislocation (shuffle set) in ZnO, by defect", "Zn vacancy at the dislocations of ZnO, by dislocation"], "definition": "The defect's energy in the perfect crystal less that at its best place found at the core, each over the same cell without it, so that a positive value means attraction. The defect is defined by the atoms added and removed, and may take any shape. The main value has the Fermi level at the middle of each method's own gap, and on each side the charge that HSE06 makes stable there, among those found. The cores' own bands keep their filling.", "cell": "A periodic cell of 576 atoms, 12.9 Å long along the line, has two straight dislocations of opposite sign. Each lies 16 Å from the nearest other, and the cell was strained to cancel its mean stress, except along the line. They were begun undissociated, and the cell is too small for widely split partials. One dislocation takes the defect.", "method": "Plane-wave PAW DFT in our DFT code, at 0 K, with no vibrations or spin–orbit coupling. Every run has a cutoff of 330 eV (the middle of its fade, and below the program's default for many elements) and Gaussian smearing of 0.01 eV. r²SCAN relaxed the structures, at its own lattice. The values in HSE06 and a dielectric-dependent r²SCAN hybrid (23.0% exact exchange, which is 1/ε∞ in r²SCAN) are single points on those. Each supercell's energy follows our DFT code's search for lower electronic states, magnetic ones included. The reference is a perfect supercell of 576 atoms with the same length along the line. Forces are under 0.02 eV/Å, at the k-point (¼, ¼, ¼). Charged cells have Kumagai and Oba's correction, with r²SCAN's static permittivity (a mean of 9.1), and the two cells are aligned by the potential at the atoms farthest from the cores. A charge counts only where our own test finds its carriers bound to the defect, and not spread through the cell or along a core. A carrier that only a hybrid's own relaxation would trap is missed.", "search": "At the core the learned potential PET-MAD made 57 relaxations, from unlike sites and from random leaps. At each charge of the main search another learned potential relaxed 35 starts. In 148 more in all, a neighbour had filled the vacancy. DFT relaxed 26 structures: the lowest of those and some sites picked for their strain or bonding, and at other charges its own lowest and some with a bond opened. The perfect crystal was searched likewise, with 12 in DFT. At the charge 0 at the core, r²SCAN's lowest state is a triplet, but the energy in HSE06 is that of another structure (1 O + 2 Zn at 1.58–2.16 Å from the defect's middle), which in r²SCAN has no net spin and lies 0.45 eV higher.", "known_errors": "This kind of calculation missed its small check against measurements. In Si, r²SCAN binds neutral O 44% and neutral B 90% more strongly than measured, and neutral Au 53% more weakly, though measurements average over sites. A weaker check of sites, mostly against images of nitride alloys, passed with 9 of 10: in eight cases in GaN, AlN and diamond (four from one experiment) r²SCAN puts the solute on the observed side of the core, as its size alone would, and in GaN it picks the dislocation that gathers more Al, but not the one that gathers more Mg. Binding energies in other hosts, and the charge levels, are unchecked. In 15 repeats, a cell with 1.8 times the atoms changed r²SCAN's binding by 0.025 eV (3%) on average, and by up to 0.08 eV (20%) for a charged dopant in GaAs. In 5, a longer line changed it by 0.016 eV (1%) on average. In 29 random cases, two searches from different seeds, one twice as wide and neither with exchanges of atoms, gave main values within 0.05 eV in 25. For a vacancy and an interstitial in SiC they differed by 0.6 and 0.7 eV (19 and 66%). In 6 cases the energy at some charge differed by over 0.1 eV, so the other charges and the levels are less sure. On 67 bindings in 14 semiconductors, r²SCAN in VASP differed by 0.024 eV (2%) on average, and at most by 0.18 eV (43%), for Cu in InP. That leaves out five in which VASP ended in another spin state, and those in which it gave no value. In 58 tests of r²SCAN, PBEsol and RPBE on small cells, these settings gave forces within 0.5% of those at 600 eV with the default cores.", "charge": {"at_the_core": -2, "in_the_perfect_crystal": -2}, "binding_energy_eV": {"r²SCAN": 0.94, "HSE06": 1.0, "dielectric-dependent r²SCAN hybrid": 1.02}, "agreement": "All find attraction. They span 0.08 eV, or 8% of their mean size.", "by_charge": {"+2": {"r²SCAN at the core": "3 Zn + 3 O at 2.37–2.87 Å from the defect's middle, 0.0 μB, and metastable, as freeing carriers to a band gains 1.02 eV", "r²SCAN in the perfect crystal": "1 O + 2 Zn at 1.96–2.41 Å from the defect's middle, 0.0 μB, and metastable, as freeing carriers to a band gains 1.97 eV"}, "+1": {"r²SCAN at the core": "2 O at 1.67–2.05 Å from the defect's middle, 1.0 μB, and metastable, as freeing carriers to a band gains 0.51 eV", "r²SCAN in the perfect crystal": "4 O at 1.52–2.19 Å from the defect's middle, 1.0 μB, and metastable, as freeing carriers to a band gains 1.32 eV"}, "0": {"r²SCAN at the core": "4 O + 2 Zn at 2.22–2.63 Å from the defect's middle, 2.0 μB", "r²SCAN in the perfect crystal": "4 O at 2.15–2.20 Å from the defect's middle, 2.0 μB", "binding_eV": {"r²SCAN": 0.9, "HSE06": 1.85}}, "−1": {"r²SCAN at the core": "4 O + 2 Zn at 2.26–2.63 Å from the defect's middle, 1.0 μB", "r²SCAN in the perfect crystal": "4 O at 2.17–2.25 Å from the defect's middle, 1.0 μB", "binding_eV": {"r²SCAN": 0.9, "HSE06": 1.04}}, "−2": {"r²SCAN at the core": "4 O + 2 Zn at 2.14–2.65 Å from the defect's middle, 0.0 μB", "r²SCAN in the perfect crystal": "4 O at 2.16–2.41 Å from the defect's middle, 0.0 μB", "binding_eV": {"r²SCAN": 0.94, "HSE06": 1.0}}}, "charge_levels": {"about": "Transitions between the charges that count, in eV above the perfect crystal's valence edge, so with no shallow, hydrogen-like ones. HSE06 has only the charges that r²SCAN makes stable, or nearly so, in or near its gap, at the core or in the crystal. The core's are given only within the window in which the clean core stays neutral, as judged by the clean array's bands and by opening a bond to trap two carriers, with like trials of one.", "r²SCAN": {"crystal's_gap": 1.26, "in_the_perfect_crystal": {"0/−1": 0.17, "−1/−2": 0.57}, "window": [0.01, 1.19], "at_the_core": {"0/−1": 0.18, "−1/−2": 0.53}, "binding_eV_with_the_Fermi_level_at_the_window's_ends": [0.9, 0.94]}, "HSE06": {"crystal's_gap": 2.54, "in_the_perfect_crystal": {"+2/−1": 0.61, "−1/−2": 0.91}, "window": [0.03, 2.46], "at_the_core": {"+2/0": 0.71, "0/−2": 1.17}, "binding_eV_with_the_Fermi_level_at_the_window's_ends": [2.01, 1.0]}}, "by_place": {"about": "r²SCAN's binding at each unlike place that it relaxed, with the charge −2 there and in the perfect crystal.", "columns": ["x from the core's middle (Å)", "y", "the clean site's volume (% over the crystal's)", "nearest atoms", "binding (eV)"], "rows": [[-1.9, -0.9, -2.4, "4 O + 2 Zn at 2.14–2.65 Å from the defect's middle", 0.94], [0.9, -0.9, -0.4, "4 O + 2 Zn at 2.25–2.65 Å from the defect's middle", 0.89], [-1.0, 1.6, -1.4, "4 O + 2 Zn at 2.25–2.66 Å from the defect's middle", 0.88], [1.8, 1.6, -2.1, "4 O at 2.10–2.58 Å from the defect's middle", 0.84], [7.4, -8.7, -0.2, "4 O at 2.16–2.39 Å from the defect's middle", 0.02, "between the dislocations"]]}, "structures_in_r²SCAN": {"about": "Of the main states. Atoms are given in Å from the middle of the defect, with z along the line, and at the core y normal to (0001). The crystal's nearest neighbours are 1.97 Å apart.", "clean_core": {"period_ang": 3.24, "in_6.47_ang_of_line": {"rings_of_3_4_5_or_7_atoms": {}, "atoms_without_their_four_usual_neighbours": {}}, "shortest_and_longest_bonds_ang": {"Zn–O": [1.96, 2.06]}, "least_and_greatest_bond_angle_deg": [88, 132]}, "at_the_core": {"ang_from_the_core's_middle": 2.1, "clean_site's_Voronoi_volume_percent_over_the_crystal's": -2.4, "clean_site's_neighbours": {"O": 4}, "electron's_potential_energy_at_the_clean_site_over_the_far_atoms'_eV": -0.3, "nearest_atoms": "4 O + 2 Zn at 2.14–2.65 Å from the defect's middle", "ang_off_its_site": 0.0, "host_atoms_that_moved_over_0.3_bonds": 0, "moment_added_to_the_cell_muB": 0.0, "charge_correction_eV": 0.38, "atoms": ["O -2.01 -0.69 -0.23", "O 1.14 -0.60 -1.80", "O 1.22 -0.71 1.87", "O -0.07 2.25 -0.98", "Zn 0.83 2.34 0.70", "Zn 2.58 -0.03 -0.61", "Zn 0.89 -2.43 -1.28", "Zn -2.72 -0.01 1.39", "O -0.07 1.90 2.43", "Zn 0.01 -0.02 3.14", "Zn -1.83 -2.56 0.05", "Zn -0.05 0.07 -3.19", "Zn -1.90 2.54 -0.60", "O 0.01 -3.23 0.31", "O 2.70 1.89 0.06", "Zn -2.80 0.00 -1.79", "Zn 0.99 -2.60 1.92"]}, "in_the_perfect_crystal": {"nearest_atoms": "4 O at 2.16–2.41 Å from the defect's middle", "ang_off_its_site": 0.0, "host_atoms_that_moved_over_0.3_bonds": 0, "moment_added_to_the_cell_muB": 0.0, "charge_correction_eV": 0.38, "atoms": ["O -1.03 -0.67 -1.78", "O -1.03 -0.67 1.78", "O 2.08 -0.67 0.00", "O 0.00 2.41 0.00", "Zn 1.82 -2.54 0.00", "Zn -0.91 -2.53 1.58", "Zn -0.91 -2.54 -1.58", "Zn -0.94 2.57 -1.62", "Zn -0.94 2.57 1.62", "Zn 1.88 2.56 0.00", "Zn 0.01 0.01 -3.19", "Zn 0.01 0.01 3.19", "Zn -2.77 0.01 -1.60", "Zn -2.77 0.01 1.60", "Zn 2.77 0.01 1.60", "Zn 2.78 0.01 -1.60", "O 0.00 -3.27 0.00"]}}, "run_times": ["r²SCAN relaxation of the host alone in the dipole's cell, with a search for lower electronic states, in our DFT code (576 atoms): 30 s on one H100.", "a search of a defect's sites and shapes, with the learned potential PET-MAD, 2 runs (576 atoms): 445 to 490 s each on 16 vCPUs (AMD EPYC).", "r²SCAN relaxation of the defect in the dipole's cell, with a search for lower electronic states, in our DFT code, 26 runs (575 atoms): 30 to 381 s each on one H100.", "relaxations with a learned potential, and not DFT, 19 runs (575 atoms): 4 to 19 s each on one shared H100.", "HSE06 single point of the defect in the dipole's cell, with a search for lower electronic states, in our DFT code, 6 runs (575 atoms): 64 to 150 s each on one H100.", "HSE06 single point of the host alone in the dipole's cell, with a search for lower electronic states, in our DFT code (576 atoms): 65 s on one H100.", "r²SCAN relaxation of carriers that the clean core traps, in the dipole's cell, with a search for lower electronic states, in our DFT code, 4 runs (576 atoms): 35 to 72 s each on one H100.", "dielectric-dependent r²SCAN hybrid single point of the defect in the dipole's cell, with a search for lower electronic states, in our DFT code (575 atoms): 79 s on one H100.", "dielectric-dependent r²SCAN hybrid single point of the host alone in the dipole's cell, with a search for lower electronic states, in our DFT code (576 atoms): 84 s on one H100.", "r²SCAN relaxation of the host alone in the perfect supercell, with a search for lower electronic states, in our DFT code (576 atoms): 26 s on one H100.", "r²SCAN relaxation of the defect in the perfect supercell, with a search for lower electronic states, in our DFT code, 12 runs (575 atoms): 31 to 262 s each on one H100.", "HSE06 single point of the defect in the perfect supercell, with a search for lower electronic states, in our DFT code, 4 runs (575 atoms): 63 to 161 s each on one H100.", "HSE06 single point of the host alone in the perfect supercell, with a search for lower electronic states, in our DFT code (576 atoms): 68 s on one H100.", "dielectric-dependent r²SCAN hybrid single point of the defect in the perfect supercell, with a search for lower electronic states, in our DFT code (575 atoms): 81 s on one H100.", "dielectric-dependent r²SCAN hybrid single point of the host alone in the perfect supercell, with a search for lower electronic states, in our DFT code (576 atoms): 78 s on one H100."]}